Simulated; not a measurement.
{"title": "Selective deposition: a molecule's loss from a full layer of SiMe₃(NEt₂) [(diethylamino)trimethylsilane] on bare Ru(0001), by heat", "notation": "A star marks what is bound to the surface. Where an atom or a bond is called the face's, it may be the layer's.", "scope": "Only a few sorts of loss were searched, and “the by-product” is whatever leaves the layer. The molecule's going back as it came isn't among them. What a scission leaves on the metal wasn't followed further.", "series": [{"series": "Selective deposition: a molecule's loss from a layer of SiMe₃(NEt₂) [(diethylamino)trimethylsilane] on each surface, by heat", "what_changes": "the surface"}, {"series": "Selective deposition: a molecule's loss from a layer of each inhibitor on bare Ru(0001), by heat", "what_changes": "the inhibitor"}], "method": {"slab": "The slab was cut from the bulk crystal, with 4 atomic layers. The lowest 2 are held at the bulk's places. Its pattern was then repeated in a wider cell. It carries a layer of SiC₇H₁₈N from SiMe₃(NEt₂), held by C–Ru and N–Ru bonds (SiMe₃(NEt₂) → SiC₇H₁₈N* + ½ H₂), with 3 in the cell, or 1.9 per nm². Learned potentials proposed that packing, and it's full by our own criterion. For each sort of loss up to three molecules were tried, from the half that the potential finds better held (or the nearest pairs, for a disulfide), and the easiest is given. A weaker one may go sooner, and the last ones later. For this record DFT relaxed all but the 50 held atoms of the slab's 181 (Ru₁₀₀Si₃C₂₁H₅₄N₃), in a periodic cell of 13.49 by 13.49 Å at 120° (1.57 nm²) that is 27.5 Å high.", "dft": "Plane-wave PAW DFT, with a cutoff of 510 eV (around which the plane waves fade out), a 2×2 mesh of k-points shifted from Γ by 0.5 and 0.5 of a step, Gaussian smearing of 0.2 eV and a dipole correction. Structures were converged on r²SCAN+rVV10's own forces, to 0.03 eV/Å unless a doubt says otherwise, by our optimiser, in which a learned potential only chooses the next point. Each energy is then a single point with a search for lower electronic states, magnetic ones included. The values in optB88-vdW, rev-vdW-DF2 and RPBE are such single points on r²SCAN+rVV10's structures, and not those methods' own minima or saddles. RPBE has no dispersion term, so can put a state that dispersion binds, as it does a large adsorbed molecule, far too high.", "search_for_reactions": "The sorts of reaction were chosen by rule, from the molecule's groups and the face's sites. Each was searched with the potential PET-MAD (PET-MAD-S 1.6, learned from r²SCAN without spin), with D3(BJ) added, from many conformers at a few sites of each kind, by climbing from half-made bonds and by driving them. DFT followed the likeliest paths of the likeliest sorts, going by their tops and by how firmly their products are held. A product is its own path's, and a lower one may lie at another site. A saddle has a negative curvature in DFT, and was followed down on both sides. No barrier was searched for between the layer and a path's own start. A lower path, or another reaction altogether, may exist.", "warnings": "The optimiser's points go through the program's interface for dynamics, which can warn of a trajectory's energy whenever the search jumps to an unrelated structure. A real change of electronic state at a given structure shows against its single point, and is then listed as a doubt.", "states": "All of these are r²SCAN+rVV10's, unless a key names another method. An atom's number is its place in the cell, and a bonded neighbour is any atom within about 1.3 times the sum of the covalent radii, which at a saddle can be a mere contact. Energies count from the surface before the step, with any arriving gas far away. An imaginary wavenumber is from DFT's curvature along a direction that the optimiser's model gave, so its size is a lower limit. The dipole is the whole cell's, and is positive where its positive end is on top. Lists of vibrations hold the other atoms still, and so can give a smaller imaginary one. Positions are those of the molecule and the atoms that hold it, with the vacuum along +z."}, "known_errors": ["This method's transition states missed our check against measurements: r²SCAN+rVV10 put 18 of 19, mostly of small molecules on silicon and metals, lower against the gas than experiments do, and was off by 0.38 eV on average (76% of their mean size, or 3.7 decades in a rate at 250 °C), and rev-vdW-DF2 by 0.30 eV (59%). A second check judged r²SCAN+rVV10's mean errors by pass marks that we fixed beforehand. Its measurements are mostly of small molecules, and its desorptions mostly of weakly bound ones, near 200 K. The 55 free-energy barriers to desorption from metals were 22% off, mostly too high, which passes, but is no better than guessing one value for all (rev-vdW-DF2 was 30% off, mostly too low, and misses). Without Au and Ag r²SCAN+rVV10's error is 32%, which would miss. The 31 on bare oxides and graphite were 18% off, which passes (rev-vdW-DF2 was 29% off, and misses). The 20 prefactors of desorption were 1.5 decades off, mostly too high, which only just passes, but is no better than guessing one value for all. The 16 free-energy barriers to a first reaction on metals were 26% off, mostly too low, which misses (rev-vdW-DF2 was 26% off, mostly too low, and misses). The 14 free-energy barriers to a layer's decomposition on metals were 51% off, mostly too high, which misses, and is no better than guessing one value for all (rev-vdW-DF2 was 50% off, and misses). The worst was four times too high, in a perfect layer that left its fragments no free site, and 3 more layers gave no value. The 10 chances that a precursor reacts at a collision were 4.2 decades off, too high in 8, which misses, and is no better than guessing one value for all (rev-vdW-DF2 was 4.0 decades off, too high in 8, and misses). About half of those references are our estimates from the dose that saturates a face, whereas the calculation is for its best site. The 12 chances that H₂ or CH₄ reacts at a collision with a metal were 1.6 decades off, too high in 12, which passes (rev-vdW-DF2 was 1.0 decades off, too high in 10, and passes). The 43 full layers' densities were 27% off, which misses. On metals the outcome was right for 42 of 43 molecules that react on heating, and 18 of 27 that leave whole, which misses. Another 5 of its slowest cases hadn't ended. No rate was checked for a precursor of Mo, Ru or Hf, on a native oxide, or for any precursor on a layer.", "Outside the rates, energies are electronic ones, extrapolated to no smearing, with no zero-point, thermal or entropy terms and no spin–orbit coupling. They hold for this slab and coverage, and the slab's size wasn't varied for this case.", "The layer is one small, perfect patch, and its neighbours' rearranging adds noise to every energy. A molecule beside a gap, a step or an earlier loss may go much sooner. One that has made further bonds to the face or to its neighbours, which this layer leaves out, may go much later.", "These are calculated steps on ideal slabs, and no forecast of whether or where a film grows, even where the methods agree. A rule that we built on such steps called 22 of 50 published cases of selective deposition rightly (44%), where always saying “no selectivity” gets 25."], "doubts": ["Only the scission of one of each molecule's Si–C bonds was searched. Its other bonds may part far sooner.", "Some of these results are doubtful; see the notes after them."], "reactions": [{"sort": "Si–C scission", "equation": "C₇H₁₈NSi* → CH₂* + C₆H₁₆NSi*", "reacting_bonds": {"where_the_path's_search_began": "with the Si brought to a Ru atom bonded to one N and nine Ru, for the second molecule that was tried", "bonds_to_break": ["Si128–C133"], "pairs_that_the_search_drew_together": ["Si128–Ru89"], "bonds_free_to_break_or_stay": ["N142–Ru89"]}, "outcome": "One saddle was found on the path.", "values": [{"quantity": "energy of the highest saddle, from the surface before it", "eV": {"r²SCAN+rVV10": 0.26, "optB88-vdW": 0.35, "rev-vdW-DF2": 0.25, "RPBE": 0.56}, "agreement": "The slab's 3 methods with dispersion agree on the sign, and span 0.10 eV, or 38% of r²SCAN+rVV10's value. RPBE, without dispersion, has the same sign as r²SCAN+rVV10."}, {"quantity": "reaction energy with all the products on the surface, from the surface before it", "eV": {"r²SCAN+rVV10": -0.22, "optB88-vdW": 0.03, "rev-vdW-DF2": -0.13, "RPBE": 0.37}, "agreement": "The slab's 3 methods with dispersion lie on both sides of zero, and span 0.25 eV, or 114% of r²SCAN+rVV10's value. RPBE, without dispersion, has the opposite sign to r²SCAN+rVV10."}], "states": [{"state": "the path's start", "is": "a minimum", "energy_eV": 0.02, "lengths_Å": {"Si128–C133": 1.88, "Si128–Ru89": 3.39, "N142–Ru89": 2.49}}, {"state": "the saddle", "is": "a saddle", "energy_eV": 0.26, "lengths_Å": {"Si128–C133": 2.08, "Si128–Ru89": 3.08, "N142–Ru89": 2.35}, "imaginary_wavenumber_per_cm": 144, "bonded_neighbours_Å": {"Ru89": "N142 2.35, 9 Ru at 2.62 to 2.77", "Si128": "N142 1.83, C136 1.90, C129 1.90, C133 2.08, Ru93 2.61", "C133": "H135 1.10, H134 1.14, Si128 2.08, Ru93 2.10, Ru92 2.26, Ru88 2.26", "N142": "C141 1.49, C143 1.49, Si128 1.83, Ru89 2.35"}, "bader_charges_e": {"Ru89": 0.1, "Si128": 2.66, "C133": -0.9, "N142": -1.4}, "work_function_eV": 3.2, "dipole_e_Å": 1.7}, {"state": "the path's end", "is": "a minimum", "energy_eV": -0.22, "lengths_Å": {"Si128–C133": 2.8, "Si128–Ru89": 2.81, "N142–Ru89": 2.28}, "bonded_neighbours_Å": {"Ru89": "N142 2.28, 9 Ru at 2.61 to 2.80", "Si128": "N142 1.86, C129 1.90, C136 1.91, Ru93 2.40, Ru94 2.79", "C133": "H135 1.09, H134 1.19, Ru92 2.01, Ru93 2.09, Ru88 2.22", "N142": "C143 1.47, C141 1.48, Si128 1.86, Ru89 2.28"}, "bader_charges_e": {"Ru89": 0.12, "Si128": 2.26, "C133": -0.5, "N142": -1.38}, "work_function_eV": 3.19, "dipole_e_Å": 1.71, "other_bonds_since_the_reactants": "Ru93–Si128 and Ru94–Si128 formed"}], "vibrations_at_its_top": {"method": "r²SCAN+rVV10, harmonic, with imaginary wavenumbers written as negative", "moving_atoms": "C3H8RuSi", "zero_point_energy_less_the_reactants_eV": -0.04, "wavenumbers_per_cm": [3092, 3071, 3060, 3004, 2996, 2994, 2880, 2603, 1455, 1450, 1426, 1394, 1339, 1254, 1243, 850, 821, 793, 766, 737, 718, 646, 632, 556, 529, 423, 365, 331, 294, 291, 265, 217, 206, 191, 169, 163, 151, 89, -146]}, "positions_Å": {"the saddle": "Ru88 4.10 5.45 12.29; Ru89 1.33 5.42 12.40; Ru92 5.37 7.77 12.32; Ru93 2.70 7.76 12.42; Si128 2.11 7.09 14.87; C129 2.97 7.23 16.57; C133 3.96 7.02 13.92; H134 4.12 5.94 14.24; H135 4.63 7.59 14.57; C136 0.69 8.31 15.20; C141 2.24 4.26 15.17; N142 1.40 5.41 14.75; C143 0.00 5.23 15.20", "the path's end": "Ru88 4.10 5.44 12.31; Ru89 1.30 5.39 12.40; Ru92 5.39 7.77 12.31; Ru93 2.72 7.74 12.56; Ru94 -0.03 7.82 12.36; Si128 1.55 7.16 14.57; C129 2.44 7.49 16.22; C133 4.25 7.07 13.82; H134 4.30 5.92 14.08; H135 4.44 7.46 14.81; C136 -0.07 8.09 14.94; C141 2.13 4.41 15.20; N142 1.13 5.36 14.67; C143 -0.24 4.98 15.06"}}], "rates": {"about": "Rates are by transition-state theory, from each named method's energies on r²SCAN+rVV10's structures, with a value for each temperature. The spread is the range of the methods' logarithms. rev-vdW-DF2 and optB88-vdW are close kin, so their agreement shows little. Gases are ideal, with their translation, rigid rotation, symmetry number and spin. Calculated vibrations are r²SCAN+rVV10's harmonic ones, of the whole molecule and of the surface's light atoms that it engages. A small imaginary one counts as real, and any under 50 cm⁻¹ is raised to that. Estimated vibrations come from a rule of ours, which turns a gas's rigid motions into soft vibrations and is fitted to calculated ones, so their prefactors are only typical ones. On 919 calculated states, most of them outside that fit, it misses the free energy's thermal part by 12% on average (about 13-fold in a rate at 280 °C), and by far more with bulky ligands, so it's shifted to match a like calculated state where there is one. “At once” marks a constant over kT/h, about 10¹³ s⁻¹, where this theory fails and no spread is given. A reaction's rate is how fast an unreacted site is converted for good, if that were its only reaction. A product can fall back until its by-product leaves, or until a further step uses it up, which is assumed to take a second. Only the time that a site spends unreacted is counted, so a rate can exceed that step's. Tunnelling, other conformers and a weakly bound molecule's free gliding are left out, so the spread isn't the whole error. These are single steps on an ideal face, and not rates of growth.", "celsius": [150, 250, 350, 450], "reactions": [{"equation": "C₇H₁₈NSi* → CH₂* + C₆H₁₆NSi*", "note": "By r²SCAN+rVV10 at 150 °C its product mostly falls back, so its rate rests on the assumed further step, and would be higher if that is quicker, as when its parts move apart on the metal or one of them desorbs.", "vibrations": "calculated and estimated", "over_its_transition_state": {"log10_prefactor_per_second_at_250_C": 12.9, "arrhenius_activation_energy_eV_at_250_C": {"r²SCAN+rVV10": 0.24, "rev-vdW-DF2": 0.24, "optB88-vdW": 0.33}, "log10_rate_constant_per_second": {"r²SCAN+rVV10": [10.1, 10.6, 11.0, 11.2], "rev-vdW-DF2": [10.1, 10.6, 11.0, 11.3], "optB88-vdW": [9.0, 9.7, 10.2, 10.6], "spread": [1.1, 0.9, 0.8, 0.7]}}, "log10_reverse_rate_constant_per_second": {"r²SCAN+rVV10": [7.3, 8.4, 9.3, 9.9], "rev-vdW-DF2": [8.3, 9.3, 10.0, 10.5], "optB88-vdW": [9.1, 9.9, 10.5, 10.9], "spread": [1.8, 1.5, 1.2, 1.0]}, "log10_rate_of_first_reaching_its_product_per_site_per_second": {"r²SCAN+rVV10": [10.0, 10.6, 11.0, 11.2], "rev-vdW-DF2": [10.1, 10.6, 11.0, 11.3], "optB88-vdW": [9.0, 9.7, 10.2, 10.6], "spread": [1.1, 0.9, 0.8, 0.7]}, "log10_rate_per_site_per_second": {"r²SCAN+rVV10": [2.8, 2.2, 1.7, 1.4], "rev-vdW-DF2": [1.8, 1.3, 1.0, 0.8], "optB88-vdW": [-0.2, -0.2, -0.3, -0.3], "spread": [3.0, 2.4, 2.0, 1.7]}}]}, "notes_on_the_results": {"doubts": ["In C₇H₁₈NSi* → CH₂* + C₆H₁₆NSi* nothing was followed to the gas. Its products lie where the path ended, which may be far above their lowest places. So the molecule may decompose nearly as fast as it crosses that top."]}, "run_times": ["r²SCAN+rVV10 relaxation, with the learned potential PET-MAD choosing the steps, 2 runs (181 atoms): 523 to 1,681 s each on 16 vCPUs (Intel Xeon).", "r²SCAN+rVV10 single point, with a search for lower electronic states, 5 runs (181 atoms): 1,485 to 4,043 s each on 16 vCPUs (AMD EPYC, Intel Xeon).", "search for the step's paths with the learned potential PET-MAD and D3(BJ) (181 atoms): 2,225 s on 32 vCPUs (Intel Xeon).", "r²SCAN+rVV10 search for saddles and their ends in the DFT code, with the learned potential PET-MAD choosing the steps (181 atoms): 3,567 s on 16 vCPUs (AMD EPYC).", "rev-vdW-DF2 single point, with a search for lower electronic states (181 atoms): 2,724 s on 16 vCPUs (Intel Xeon).", "optB88-vdW single point, with a search for lower electronic states (181 atoms): 2,112 s on 16 vCPUs (Intel Xeon).", "RPBE single point, with a search for lower electronic states (181 atoms): 1,032 s on 16 vCPUs (Intel Xeon).", "rev-vdW-DF2 single points on 2 structures in the DFT code, with a search for lower electronic states (181 atoms): 1,400 s on 16 vCPUs (AMD EPYC).", "optB88-vdW single points on 2 structures in the DFT code, with a search for lower electronic states (181 atoms): 2,333 s on 16 vCPUs (Intel Xeon).", "RPBE single points on 2 structures in the DFT code, with a search for lower electronic states (181 atoms): 2,311 s on 16 vCPUs (Intel Xeon).", "r²SCAN+rVV10 force constants by finite differences in the DFT code, 4 runs (181 atoms): 1,025 to 6,320 s each on 16 vCPUs (AMD EPYC, Intel Xeon)."]}